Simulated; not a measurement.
{"formula": "TlH2PO3", "space_group": "Pna2_1", "property": "lattice thermal conductivity", "of": {"temperature_K": 600}, "method": {"name": "the phonons' Boltzmann equation with three-phonon, four-phonon and isotope scattering, and wave-like tunnelling between branches, on forces from r²SCAN", "program": "The DFT code, phono3py 4.13 and FourPhonon 1.3, with our own scripts for the force constants", "known_error": "In our tests near 300 K, some in PBEsol, crystals that were too anharmonic for this method or had imaginary modes came out at 0.3 to 4 times the measured value."}, "notes": ["The crystal is taken as perfectly ordered, and any mixing of its elements on one kind of site, as in a solid solution, would usually lower the conductivity, and greatly if their masses differ widely.", "Wavevectors q are in the reciprocal axes of the conventional cell.", "The vibrations are calculated without spin–orbit coupling, which can shift them with such heavy atoms.", "The remaining notes are on the crystal's structure and ground state.", "The gap in r²SCAN is typically 20 to 30% too narrow, by our tests.", "With spin–orbit coupling a gap in r²SCAN is usually too narrow, so it needn't be nearer the real one than the gap without."], "caution": "Some of these results are doubtful; see the notes after them.", "structure": {"cell": {"a": 6.655, "b": 6.842, "c": 8.879}, "sites": [["Tl", "4a", 0.0079, 0.0556, 0], ["H", "4a", 0.0543, 0.3917, 0.3688], ["H", "4a", 0.2186, 0.6969, 0.2185], ["P", "4a", 0.0333, 0.5091, 0.747], ["O", "4a", 0.1334, 0.6535, 0.6438], ["O", "4a", 0.1491, 0.5885, 0.1606], ["O", "4a", 0.1671, 0.3507, 0.8133]], "relaxed_in": "r²SCAN", "starting_structure": "a calculated one from the Materials Cloud three-dimensional crystals database, as copied in the data set Massive Atomic Diversity"}, "values": {"conductivity_W_per_m_K": null}, "ground_state": {"method": "r²SCAN", "program": "dft", "energy_above_hull_meV_per_atom": 9, "magnetic_order": "none"}, "notes_on_the_results": {"notes": ["The conductivity isn't settled, since at 600 K the calculated widths of its phonons are on average 54.9% of their frequencies, counting none as over 100%, and we trust this perturbation theory only up to 8%. Without four-phonon scattering, whose calculated rates are unsure once they are so high, the mean width would be 12.5%. The fitted force constants give no imaginary phonon.", "The solution itself came to 2.10 W/(m K), as a mean over directions. That and the figures below may be far off, and count as no values. In our tests, crystals that were too anharmonic mostly came out at 0.4 to 0.9 times their measured conductivities, but CuI at 4 times. The force constants were fitted to the forces in 70 randomly displaced supercells, with Born charges found by perturbation theory with r²SCAN.", "By direction, the solution came to 1.79 W/(m K) along a, 2.37 along b and 2.13 along c.", "The heat capacity is 2.19 MJ/(m³ K). In displacements as large as classical thermal motion's, the cubic forces are 23% of the harmonic ones. The strongest bonds set that figure, which says little of a loosely held atom. Over all the modes, most of which carry little heat, the phonons' widths are on average 54.9% of their frequencies, and would be 12.5% without four-phonon scattering. Four-phonon collisions make 59% of the scattering of those that carry the heat.", "Half of the heat is carried by phonons below 21 cm⁻¹, and nine tenths below 443, in a spectrum that reaches 2851 and whose widest gap runs from 1295 to 2449. Half is carried by free paths of over 1.4 nm, in modes that hold 0.57% of the heat capacity. Half is carried by phonons that are faster than 1.1 km/s, and half by those that live longer than 0.99 ps. These medians follow whichever modes still carry the heat, so more scattering can raise them.", "By frequency, in steps of 100 cm⁻¹ from zero, the shares of the heat are 81, 3, 1, 0, 6 and 5%, with 4% above 600. By branch, counted from the lowest at each wavevector, the first 6 carry 25, 19, 25, 2, 2 and 1%, and the other 78 together 26%.", "These are the 8 modes with the largest shares of the heat on this mesh of 175 wavevectors, each with its number of equivalent wavevectors, its frequency, speed and lifetime, and their joint share: branch 3 at q = (1/7, 0, 0), ×2, 16 cm⁻¹, 2.0 km/s, 3.7 ps, 6.0%; branch 1 at q = (1/7, 1/5, 1/5), ×8, 15 cm⁻¹, 1.3 km/s, 1.9 ps, 4.8%; branch 2 at q = (0, 0, 1/5), ×2, 11 cm⁻¹, 1.4 km/s, 4.6 ps, 4.0%; branch 3 at q = (1/7, 0, 1/5), ×4, 22 cm⁻¹, 1.7 km/s, 1.9 ps, 4.0%; branch 1 at q = (0, 0, 1/5), ×2, 11 cm⁻¹, 1.4 km/s, 4.0 ps, 3.2%; branch 3 at q = (0, 1/5, 0), ×2, 20 cm⁻¹, 1.7 km/s, 1.9 ps, 3.1%; branch 3 at q = (0, 0, 1/5), ×2, 12 cm⁻¹, 1.6 km/s, 2.6 ps, 3.0%; branch 1 at q = (0, 1/5, 1/5), ×4, 12 cm⁻¹, 1.2 km/s, 2.2 ps, 3.0%. The modes nearest Γ also stand for the longer waves that the mesh misses, so their shares, and those of the lowest frequencies, depend on the mesh. The four-phonon rates are sampled at random, so the lifetime and share of a mode that is scattered mostly that way can be far off.", "It would be 6% higher without four-phonon scattering, the same with one isotope of each element, and the same by relaxation times. Tunnelling between modes gives 98% of it, or 2.1 W/(m K), which is left out of the shares of the heat above. In grains of 100 nm, whose walls scatter every phonon, it is 2.10 W/(m K), or 100% as much. That includes 2.1 W/(m K) of tunnelling, which was calculated again with the walls' scattering added to the modes' widths. Of the heat in those grains, tunnelling aside, half is carried below 22 cm⁻¹ and nine tenths below 444, and the lowest three branches carry 69%. With tunnelling, the conductivity within such a grain is 1.79 W/(m K) along a, 2.37 along b and 2.13 along c. Tunnelling isn't calculated again for the mean values without four-phonon scattering and with one isotope of each element, but is held at 2.1 W/(m K).", "By the fitted force constants, the lowest optical mode at Γ is 31 cm⁻¹, with 81% of its kinetic energy on Tl and 13% on O; and the lowest mode of the waves that double the cell, at q = (0, 1/2, 1/2), is 23 cm⁻¹, with 83% of its kinetic energy on Tl and 10% on O. Under 40 cm⁻¹ the fit can be off by tens of cm⁻¹, and can hide a weak instability. A mode can be low because its atoms are heavy, so these shares needn't show which atom is held most loosely.", "At 600 K its phonons are strongly damped. Heat then also shifts their frequencies, which is left out, and can change the value by a third or more. The widths and the four-phonon share may be too high, and the conductivity too low, since the crystal has stiff bonds, with phonons up to 2851 cm⁻¹, and where such bonds swing, as in a molecular ion, this method can overstate four-phonon scattering. Hydrogen's zero-point motion is large, and its effect on the force constants is left out. In our test, r²SCAN gave LiH 1.5 times its measured conductivity, and NaH 3 times a pressed pellet's.", "A separate calculation of its harmonic spectrum, by frozen waves, found no imaginary mode at its own wavevectors."]}, "run_times": {"this_property": ["Drawing of randomly displaced supercells: 3 s on 4 vCPUs (AMD EPYC).", "r²SCAN single point, 74 runs: from 7 s (112 atoms, 4 k-points) to 24 s (140 atoms, 6 k-points) on 16 vCPUs (AMD EPYC), summing to 16 min.", "r²SCAN DFPT permittivity and Born charges with their ground state (28 atoms, 24 k-points, further k-points of its own for the field's response): 20 s on 16 vCPUs (AMD EPYC).", "phono3py and FourPhonon, phonon Boltzmann transport with three-phonon scattering and randomly sampled four-phonon processes, after a fit of force constants to given forces (28 atoms, 175 three-phonon q-points): 7.5 min on 16 vCPUs (Intel Xeon).", "Together these used 6.4 vCPU-hours."]}}